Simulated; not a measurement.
{"formula": "YCoNiB2", "space_group": "I-4m2", "property": "Bader charges", "method": {"name": "r²SCAN, with Bader's analysis of the density", "program": "our DFT code", "known_error": "In our tests on over 100 crystals, our DFT code's and VASP's mean charges of an element differed by 0.01 e in the median, and by about 0.3 e at most, in perchlorates, where our DFT code's match a calculation with all the electrons."}, "notes": ["A Bader charge is not an oxidation state: in a salt it's usually smaller, and in an alloy it also counts how the atoms share the space.", "Our own script averages the atoms' charges, and gives any maximum of the density on a bond between two like atoms of a non-metal or metalloid to those atoms.", "Electrons between the atoms, as in an electride, count as an atom's unless the density has a maximum there.", "The remaining notes are on the crystal's structure and ground state.", "r²SCAN puts the magnetic metals Cr, Fe and Co too low in energy beside many of their compounds, so one that has been made can seem unstable, most of all where that element is among its competing phases."], "values": {"mean_charges_e": {"Y": 1.77, "Co": -0.17, "Ni": -0.23, "B": -0.69}, "mean_basin_volumes_Å3": {"Y": 13.7, "Co": 11.3, "Ni": 11.3, "B": 11.2}}, "structure": {"cell": {"a": 3.482, "c": 9.659}, "sites": [["Y", "2a", 0, 0, 0], ["Co", "2c", 0, 0.5, 0.25], ["Ni", "2d", 0, 0.5, 0.75], ["B", "4e", 0, 0, 0.3548]], "relaxed_in": "r²SCAN", "starting_structure": "a calculated one from the Alexandria database"}, "ground_state": {"method": "r²SCAN", "program": "our DFT code", "energy_above_hull_meV_per_atom": 50, "magnetic_order": "none"}, "run_times": {"this_property": ["Our DFT code, r²SCAN single point with Bader charges (5 atoms, 1,600 k-points): 14 s on 4 vCPUs (AMD EPYC)."]}}